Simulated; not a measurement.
{"formula": "YMg8Ni4", "space_group": "I4/mmm", "property": "Bader charges", "method": {"name": "r²SCAN, with Bader's analysis of the density", "program": "our DFT code", "known_error": "In our tests on over 100 crystals, our DFT code's and VASP's mean charges of an element differed by 0.01 e in the median, and by about 0.3 e at most, in perchlorates, where our DFT code's match a calculation with all the electrons."}, "notes": ["A Bader charge is not an oxidation state: in a salt it's usually smaller, and in an alloy it also counts how the atoms share the space.", "Our own script averages the atoms' charges, and gives any maximum of the density on a bond between two like atoms of a non-metal or metalloid to those atoms.", "Electrons between the atoms, as in an electride, count as an atom's unless the density has a maximum there."], "values": {"mean_charges_e": {"Y": 1.4, "Mg": 1.31, "Ni": -2.97}, "mean_basin_volumes_Å3": {"Y": 18.8, "Mg": 8.1, "Ni": 35.5}}, "structure": {"cell": {"a": 9.18, "c": 5.358}, "sites": [["Y", "2a", 0, 0, 0], ["Mg", "8i", 0.3357, 0, 0], ["Mg", "8j", 0.2796, 0.5, 0], ["Ni", "8f", 0.25, 0.25, 0.25]], "relaxed_in": "r²SCAN", "starting_structure": "a calculated one from the Alexandria database"}, "ground_state": {"method": "r²SCAN", "program": "our DFT code", "energy_above_hull_meV_per_atom": 60, "magnetic_order": "none"}, "run_times": {"this_property": ["Our DFT code, r²SCAN single point with Bader charges (13 atoms, 384 k-points): 39 s on 4 vCPUs (AMD EPYC)."]}}